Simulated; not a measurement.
{"formula": "La2CuGaAl6", "space_group": "P4mm", "property": "relaxed structure and formation energy", "method": {"name": "r²SCAN", "program": "dft", "known_error": "On alloys and other crystals with few anions or none in our tests, it missed measured formation enthalpies by 0.05 eV per atom and volumes by 1.5% on average. Its competing phases and elements may have used one too. Put on one zero, their energies agreed within 0.13 meV per atom in nine of ten, but about one magnetic run in fifty ended in another state."}, "notes": ["A learned potential took the relaxation's first steps, and DFT finished it. No distortion of lower symmetry was looked for, except any that an order of spins or orbitals brings, so the crystal may be unstable against one.", "The hull is built from a list of measured and predicted phases of these elements, in the same method. Most of those were relaxed by a learned potential and then loosely by DFT, which in a few left the potential's cell as it was.", "In our tests the cohesive energies of 22 transition metals missed by 0.4 eV per atom on average, and a compound carries its elements' errors in proportion.", "The states at the Fermi level are averaged over about 0.1 eV.", "A label such as La1 counts that element's sites, in the structure's order.", "The formation energy is relative to double hcp La, fcc Cu, α-Ga and fcc Al.", "Our list of phases has no other structure of this formula, so none was compared."], "values": {"formation_energy_eV_per_atom": -0.5, "energy_above_hull_meV_per_atom": 0, "cohesive_energy_eV_per_atom": 4.11, "band_gap_eV": 0.0, "states_at_fermi_level_per_eV_per_atom": 0.28, "unenhanced_sommerfeld_coefficient_mJ_per_K2_per_mol_of_atoms": 0.66, "density_g_per_cm3": 4.73, "volume_Å3_per_atom": 20.1, "magnetic_order": "none", "dimensions_of_bonding": 3, "is_polar": true, "nearest_neighbours_Å": {"Cu–Al": 2.43, "Ga–Al": 2.51, "La–Al": 3.23}, "neighbours": {"La1": "12 Al (4 at 3.28, 4 at 3.50 and 4 at 3.54 Å) and 4 Ga at 3.29 Å", "La2": "12 Al (4 at 3.23, 4 at 3.37 and 4 at 3.45 Å) and 4 Cu at 3.32 Å", "Cu": "5 Al (1 at 2.43 and 4 at 2.50 Å) and 4 La at 3.32 Å", "Ga": "5 Al (1 at 2.51 and 4 at 2.62 Å) and 4 La at 3.29 Å", "Al1": "1 Cu at 2.43 Å, 4 Al at 2.68 Å and 4 La at 3.23 Å", "Al2": "1 Ga at 2.51 Å, 4 Al at 2.66 Å and 4 La at 3.28 Å", "Al3": "2 Cu at 2.50 Å, 6 Al (2 at 2.66 and 4 at 3.04 Å) and 4 La (2 at 3.37 and 2 at 3.54 Å) [distorted cuboctahedron]", "Al4": "2 Ga at 2.62 Å, 6 Al (2 at 2.68 and 4 at 3.04 Å) and 4 La (2 at 3.45 and 2 at 3.50 Å) [distorted cuboctahedron]"}, "lowest_mixture_of_other_formulas": [{"formula": "La5Cu4GaAl15", "space_group": "I4mm", "share_of_atoms": 0.5, "formation_energy_eV_per_atom": -0.512, "structure_is_by_analogy": true}, {"formula": "LaAl3", "space_group": "P6_3/mmc", "share_of_atoms": 0.24, "formation_energy_eV_per_atom": -0.481, "structure_is_from": "the Materials Project"}, {"formula": "LaCuGa2Al4", "space_group": "P4/mmm", "share_of_atoms": 0.16, "formation_energy_eV_per_atom": -0.448, "structure_is_by_analogy": true}, {"formula": "LaGa2Al2", "space_group": "I4/mmm", "share_of_atoms": 0.1, "formation_energy_eV_per_atom": -0.551, "structure_is_from": "the Materials Project"}], "energy_above_that_mixture_meV_per_atom": -2}, "structure": {"cell": {"a": 4.296, "c": 10.889}, "sites": [["La", "1a", 0, 0, 0], ["La", "1b", 0.5, 0.5, 0.4973], ["Cu", "1a", 0, 0, 0.3752], ["Ga", "1b", 0.5, 0.5, 0.8834], ["Al", "1a", 0, 0, 0.5984], ["Al", "1b", 0.5, 0.5, 0.1138], ["Al", "2c", 0.5, 0, 0.2586], ["Al", "2c", 0.5, 0, 0.7457]], "relaxed_in": "r²SCAN", "before_relaxation": {"source": "a guess, made by putting other elements into another crystal's structure, and relaxing or resizing it with learned potentials", "space_group": "P4mm", "cell": {"a": 4.308, "c": 10.748}, "sites": [["La", "1a", 0, 0, 0], ["La", "1b", 0.5, 0.5, 0.4946], ["Cu", "1a", 0, 0, 0.3719], ["Ga", "1b", 0.5, 0.5, 0.881], ["Al", "1a", 0, 0, 0.5976], ["Al", "1b", 0.5, 0.5, 0.1136], ["Al", "2c", 0.5, 0, 0.2573], ["Al", "2c", 0.5, 0, 0.744]]}}, "notes_on_the_results": {"notes": ["The relaxed crystal is itself among the listed phases, one built by analogy with a form of La₂CuAuAl₆.", "No lower state came from starting with parallel or opposed spins.", "Its electrons could fill whole bands, but these overlap the next by at least 0.71 eV."]}, "run_times": {"relaxation_and_ground_state": ["The learned potential PET-MAD, first guess at the structure, which DFT may not use (10 atoms): 11 s on 4 vCPUs (Intel Xeon).", "r²SCAN single point, 8 runs (10 atoms): from 12 s (196 k-points, light settings) to 32 s (192 k-points, spin-polarised, light settings) on 4 vCPUs (AMD EPYC), summing to 2.8 min.", "r²SCAN single point, 4 runs (20 atoms, spin-polarised, light settings): from 17 s (98 k-points) to 25 s (96 k-points) on 16 vCPUs (AMD EPYC), summing to 80 s.", "r²SCAN relaxation (10 atoms, 196 k-points, 5 steps): 12 s on 16 vCPUs (AMD EPYC).", "r²SCAN single point with band energies, 2 runs (10 atoms, 256 k-points): 14 s (bands at 121 k-points) and 17 s (bands at 355 k-points) on 16 vCPUs (AMD EPYC).", "r²SCAN single point with band energies (10 atoms, 256 k-points, bands at 34 k-points): 23 s on 4 vCPUs (AMD EPYC).", "Together these used 46 vCPU-minutes."]}}